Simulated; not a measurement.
{"formula": "ZnPdTeO6", "space_group": "P-31c", "property": "lattice thermal conductivity", "of": {"temperature_K": 300}, "method": {"name": "the phonons' Boltzmann equation with three-phonon, four-phonon and isotope scattering, and wave-like tunnelling between branches, on forces from r²SCAN", "program": "The DFT code, phono3py 4.13 and FourPhonon 1.3, with our own scripts for the force constants", "known_error": "In our test of r²SCAN near 300 K on 44 crystals that are bonded in three dimensions, it lay typically 13% above single crystals' measured values and 50% above polycrystals', and one in ten was off by a factor of 2."}, "notes": ["The crystal is taken as perfectly ordered, and any mixing of its elements on one kind of site, as in a solid solution, would usually lower the conductivity, and greatly if their masses differ widely.", "The conductivity is a mean over directions, for the perfect lattice as it is at 0 K, whether or not that survives to this temperature.", "The force constants were fitted to the forces in 78 randomly displaced supercells, with Born charges found by perturbation theory with r²SCAN.", "The strongest bonds set the cubic forces' share, which says little of a loosely held atom.", "The carriers' medians are weighted by the heat that each mode carries, and that of the free path needn't be the product of the other two. These medians follow whichever modes still carry the heat, so more scattering can raise them.", "The carriers' speed along a direction is only its part that way, and the figures that name no direction are of the mean.", "Branches are counted from the lowest at each wavevector.", "The phonons' mesh has 405 wavevectors, and a listed mode's share of the heat is that of all its equivalent wavevectors together. The modes nearest Γ also stand for the longer waves that the mesh misses, so their shares, and those of the lowest frequencies, depend on the mesh.", "Tunnelling between branches is in the conductivity, and is left out of the shares of the heat and of the medians.", "Wavevectors q are in the reciprocal axes of the conventional cell.", "The values leave out spin–orbit coupling.", "The remaining notes are on the crystal's structure and ground state.", "The gap of an oxide of Zn, Cd, In or tetravalent Sn in r²SCAN is often half the real one."], "values": {"conductivity_W_per_m_K": 9.3, "conductivity_by_axis_W_per_m_K": {"a": 11, "b": 11, "c": 5.4}, "isotopically_pure_conductivity_W_per_m_K": 9.4, "conductivity_in_100_nm_grains_W_per_m_K": 6.0, "conductivity_by_axis_within_one_100_nm_grain_W_per_m_K": {"a": 7.0, "b": 7.0, "c": 3.8}, "frequency_below_which_heat_is_carried_in_100_nm_grains_cm-1": {"50%": 94, "90%": 253}, "percent_of_heat_by_the_lowest_three_branches_in_100_nm_grains": 51, "lattice_thermal_diffusivity_mm2_per_s": 3.4, "isochoric_heat_capacity_MJ_per_m3_K": 2.71, "heat_carriers": {"median_free_path_nm": 39, "median_speed_km_per_s": 3.2, "median_lifetime_ps": 12, "percent_of_heat_capacity_that_carries_half_the_heat": 1.1}, "heat_carriers_along_the_best_direction": {"median_speed_km_per_s": 2.9, "median_lifetime_ps": 11, "percent_of_heat_capacity_that_carries_half_the_heat": 0.59}, "heat_carriers_along_the_worst_direction": {"median_speed_km_per_s": 2.0, "median_lifetime_ps": 12, "percent_of_heat_capacity_that_carries_half_the_heat": 0.62}, "frequency_below_which_heat_is_carried_cm-1": {"50%": 72, "90%": 202}, "percent_of_heat_by_frequency_cm-1": {"0 to 50": 19, "50 to 100": 50, "100 to 150": 14, "150 to 200": 7, "200 to 250": 4, "250 to 300": 2, "over 300": 5}, "percent_of_heat_by_branch": {"1": 12, "2": 29, "3": 22, "4": 7, "5": 9, "6": 2, "7 to 54": 18}, "modes_that_carry_the_most_heat": [{"branch": 2, "at": "q = (1/9, 0, 0)", "equivalent_wavevectors": 6, "frequency_cm-1": 32, "speed_km_per_s": 3.7, "lifetime_ps": 110, "percent_of_heat": 9.5}, {"branch": 3, "at": "q = (1/9, 0, 0)", "equivalent_wavevectors": 6, "frequency_cm-1": 58, "speed_km_per_s": 6.7, "lifetime_ps": 32, "percent_of_heat": 9.1}, {"branch": 3, "at": "q = (1/9, 0, 1/5)", "equivalent_wavevectors": 12, "frequency_cm-1": 66, "speed_km_per_s": 6.1, "lifetime_ps": 14, "percent_of_heat": 5.4}, {"branch": 2, "at": "q = (1/9, 0, 2/5)", "equivalent_wavevectors": 12, "frequency_cm-1": 55, "speed_km_per_s": 3.0, "lifetime_ps": 34, "percent_of_heat": 2.5}, {"branch": 1, "at": "q = (1/9, 0, 1/5)", "equivalent_wavevectors": 12, "frequency_cm-1": 35, "speed_km_per_s": 3.3, "lifetime_ps": 22, "percent_of_heat": 2.5}, {"branch": 3, "at": "q = (0, 0, 1/5)", "equivalent_wavevectors": 2, "frequency_cm-1": 37, "speed_km_per_s": 4.9, "lifetime_ps": 48, "percent_of_heat": 2.3}, {"branch": 2, "at": "q = (2/9, −1/9, 1/5)", "equivalent_wavevectors": 6, "frequency_cm-1": 61, "speed_km_per_s": 3.4, "lifetime_ps": 41, "percent_of_heat": 2.1}, {"branch": 2, "at": "q = (1/9, 0, 1/5)", "equivalent_wavevectors": 12, "frequency_cm-1": 36, "speed_km_per_s": 3.7, "lifetime_ps": 14, "percent_of_heat": 2.0}], "heat_capacity_weighted_anharmonic_linewidth_percent_of_frequency": 1.3, "cubic_forces_at_classical_thermal_displacements_percent_of_harmonic": 13, "four_phonon_percent_of_heat_carrying_phonons_scattering": 10, "tunnelling_percent_of_conductivity": 3}, "structure": {"cell": {"a": 5.09, "c": 8.953}, "sites": [["Zn", "2b", 0, 0, 0], ["Pd", "2c", "1/3", "2/3", 0.25], ["Te", "2d", "2/3", "1/3", 0.25], ["O", "12i", 0.0083, 0.3547, 0.6316]], "relaxed_in": "r²SCAN", "starting_structure": "a calculated one from the Alexandria database"}, "ground_state": {"method": "r²SCAN", "program": "dft", "energy_above_hull_meV_per_atom": 0, "magnetic_order": "none"}, "notes_on_the_results": {"notes": ["The conductivity would be 12% higher without four-phonon scattering, and 1% higher in the relaxation-time approximation.", "Our own correction for the longest sound waves, which phono3py's mesh samples poorly, gives 14% of the conductivity.", "The grains' walls are taken to scatter every phonon. The conductivity in grains includes 0.31 W/(m K) of tunnelling, which was calculated again with the walls' scattering added to the modes' widths. The values by axis within one grain include tunnelling.", "Tunnelling isn't calculated again for the mean values without four-phonon scattering and with one isotope of each element, but is held at 0.31 W/(m K).", "By the fitted force constants, the lowest optical mode at Γ is 74 cm⁻¹, moving the atoms mostly perpendicular to c, with 39% of its kinetic energy on Te, 34% on Pd and 27% on O; and the lowest mode of the waves that double the cell, at A, is 48 cm⁻¹, moving the atoms mostly perpendicular to c, with 34% of its kinetic energy on Te, 29% on Pd, 25% on O and 13% on Zn. A mode can be low because its atoms are heavy, so these shares needn't show which atom is held most loosely.", "A separate calculation of its harmonic spectrum, by frozen waves, found no imaginary mode at its own wavevectors."]}, "run_times": {"this_property": ["Drawing of randomly displaced supercells: 2 s on 4 vCPUs (AMD EPYC).", "r²SCAN single point, 72 runs: from 10 s (72 atoms, 2×2×2 k-mesh) to 42 s (90 atoms, 18 k-points) on 16 vCPUs (AMD EPYC), summing to 21 min.", "r²SCAN single point, 10 runs (54 atoms, 2×2×2 k-mesh): 18 to 24 s each on 4 vCPUs (AMD EPYC), summing to 3.6 min.", "r²SCAN DFPT permittivity and Born charges with their ground state (18 atoms, 75 k-points, further k-points of its own for the field's response): 20 s on 16 vCPUs (AMD EPYC).", "phono3py and FourPhonon, phonon Boltzmann transport with three-phonon scattering and randomly sampled four-phonon processes, after a fit of force constants to given forces (18 atoms, 405 three-phonon q-points): 4.1 min on 16 vCPUs (AMD EPYC).", "Together these used 6.9 vCPU-hours."]}}